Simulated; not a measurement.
{"formula": "SrInF5", "space_group": "C2/c", "property": "band gap", "method": {"name": "HSE06, without phonons or spin–orbit coupling, but for the values that name the coupling", "program": "dft"}, "structure": {"cell": {"a": 4.264, "b": 15.231, "c": 5.497, "beta": 92.7}, "sites": [["Sr", "4e", 0, 0.1726, 0.25], ["In", "4e", 0, 0.4244, 0.25], ["F", "4e", 0, 0.8763, 0.25], ["F", "8f", 0.0095, 0.3139, 0.0044], ["F", "8f", 0.2346, 0.4658, 0.5988]], "relaxed_in": "r²SCAN", "starting_structure": "a calculated one, made by putting other elements into a structure from the Materials Project or the Crystallography Open Database and relaxing it with the learned potential PET-OMat"}, "values": {"band_gap_eV": 6.85, "gap_type": "direct", "valence_top_at": "Γ", "conduction_bottom_at": "Γ", "least_direct_gap_eV": 6.85, "band_gap_with_spin_orbit_eV": 6.85}, "ground_state": {"method": "r²SCAN", "program": "dft", "energy_above_hull_meV_per_atom": 0, "band_gap_eV": 5.44, "magnetic_order": "none"}, "notes_on_the_results": {"notes": ["Spin–orbit coupling doesn't change the gap in r²SCAN on this structure, and so is taken not to change HSE06's."], "on_the_method": {"known_error": "In our tests on 19 halides to which it gave over 6 eV, HSE06 was 2 eV narrower than the measured gap on average."}}, "run_times": {"this_property": ["HSE06 single point with band energies (14 atoms, 36 k-points, bands at 4 k-points): 16 s on 16 vCPUs (AMD EPYC).", "r²SCAN+SOC single point with band energies (14 atoms, 60 k-points, with a search for the band edges over many further k-points): 15 s on 16 vCPUs (AMD EPYC).", "Together these used 8.3 vCPU-minutes.", "Of these, the runs added for a study of the band edges with spin–orbit coupling (methods run: r²SCAN+SOC) used 4.0 vCPU-minutes.", "A calculation may also rest on runs that weren't added for it."]}}